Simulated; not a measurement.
{"formula": "NaTl2VCl6", "space_group": "C2/m", "property": "a calculation that gave no result", "of": {"calculation": "magnetocrystalline anisotropy", "settings": {"functional": "r2SCAN", "self-consistent": false}}, "method": {"name": "magnetocrystalline anisotropy, for the crystal as relaxed in r²SCAN+U+rVV10 (U = 1 eV on V)", "program": "dft"}, "notes": ["The remaining notes are on the crystal's structure and ground state.", "In our tests on five chlorides and bromides, the gap in r²SCAN with a U was up to 1.5 eV too narrow.", "r²SCAN+U+rVV10 can choose the wrong magnetic order, or give one to a crystal that really has none.", "With a U, an order of the d orbitals can distort a crystal far more than it really does."], "caution": "The crystal's structure or ground state is in some doubt; see the notes after the results.", "structure": {"cell": {"a": 11.993, "b": 6.884, "c": 6.526, "beta": 90.65}, "sites": [["Na", "2a", 0, 0, 0], ["Tl", "4i", 0.3326, 0, 0.6712], ["V", "2c", 0, 0, 0.5], ["Cl", "4i", 0.1633, 0, 0.2893], ["Cl", "8j", 0.0813, 0.2453, 0.7127]], "relaxed_in": "r²SCAN+U+rVV10 (U = 1 eV on V)", "starting_structure": "a calculated one, made by putting other elements into a structure from the Materials Project or the Crystallography Open Database and relaxing it with the learned potential PET-OMat"}, "ground_state": {"method": "r²SCAN+U+rVV10", "program": "dft", "energy_above_hull_meV_per_atom": 19, "magnetic_order": "antiferromagnetic"}, "notes_on_the_results": {"notes": ["The anisotropy is not settled, since second variation comes out unstable, and self-consistent runs alone aren't made for an order of so low a symmetry. The finest k-mesh has 36 points, with a smearing of 0.05 eV. An unstable response may be the method's fault, or the calculated collinear order may be no minimum.", "The remaining notes are on the crystal's structure and ground state.", "The crystal's relaxation began in space group P-3m1 with 10 atoms in the primitive cell, and didn't keep that symmetry.", "The crystal lies 19 meV per atom above another structure of this formula, one from Alexandria in space group R-3."]}, "run_times": {"this_calculation": ["r²SCAN single point with force-theorem magnetic anisotropy, stopped by an error, 5 runs (20 atoms, spin-polarised): from 62 s (24 k-points) to 2.3 min (36 k-points) on 16 vCPUs (Intel Xeon), summing to 7.9 min.", "r²SCAN single point with force-theorem magnetic anisotropy (20 atoms, 24 k-points, spin-polarised): 1.7 min on 16 vCPUs (Intel Xeon).", "r²SCAN single point, 2 runs (20 atoms, spin-polarised): 30 s (24 k-points) and 39 s (36 k-points) on 16 vCPUs (Intel Xeon).", "pymatgen, Ewald sums of magnetic dipoles: 1 s on 4 vCPUs (AMD EPYC).", "Together these used 2.9 vCPU-hours."]}}